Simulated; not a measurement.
{"formula": "Ba4PtGa3", "space_group": "Pmm2", "property": "relaxed structure and formation energy", "method": {"name": "r²SCAN", "program": "dft", "known_error": "On alloys and other crystals with few anions or none in our tests, it missed measured formation enthalpies by 0.05 eV per atom and volumes by 1.5% on average. Its competing phases and elements may have used any of our builds. Put on one zero, their energies agreed within 0.13 meV per atom in nine of ten, but about one magnetic run in fifty ended in another state."}, "notes": ["A learned potential took the relaxation's first steps, and DFT finished it. No distortion of lower symmetry was looked for, except any that an order of spins or orbitals brings, so the crystal may be unstable against one.", "The values with spin–orbit coupling rest on a further run, with no atom moved. All the others leave it out.", "The hull is built from a list of measured and predicted phases of these elements, in the same method. Most of those were relaxed by a learned potential and then loosely by DFT, which in a few left the potential's cell as it was.", "In our tests the cohesive energies of 22 transition metals missed by 0.4 eV per atom on average, and a compound carries its elements' errors in proportion.", "The states at the Fermi level are averaged over about 0.1 eV.", "A label such as Ba1 counts that element's sites, in the structure's order.", "The formation energy is relative to bcc Ba, fcc Pt and α-Ga.", "Our list of phases has no other structure of this formula, so none was compared."], "structure": {"cell": {"a": 4.499, "b": 5.187, "c": 11.531}, "sites": [["Ba", "1a", 0, 0, 0], ["Ba", "1b", 0, 0.5, 0.4815], ["Ba", "1c", 0.5, 0, 0.7017], ["Ba", "1d", 0.5, 0.5, 0.1966], ["Pt", "1a", 0, 0, 0.2908], ["Ga", "1b", 0, 0.5, 0.7937], ["Ga", "1c", 0.5, 0, 0.3865], ["Ga", "1d", 0.5, 0.5, 0.8993]], "relaxed_in": "r²SCAN", "before_relaxation": {"source": "a calculated one from the Alexandria database", "space_group": "Pmm2", "cell": {"a": 4.562, "b": 5.148, "c": 11.732}, "sites": [["Ba", "1a", 0, 0, 0], ["Ba", "1b", 0, 0.5, 0.4832], ["Ba", "1c", 0.5, 0, 0.703], ["Ba", "1d", 0.5, 0.5, 0.199], ["Pt", "1a", 0, 0, 0.2941], ["Ga", "1b", 0, 0.5, 0.7941], ["Ga", "1c", 0.5, 0, 0.3898], ["Ga", "1d", 0.5, 0.5, 0.903]]}}, "values": {"formation_energy_eV_per_atom": -0.569, "energy_above_hull_meV_per_atom": 44, "cohesive_energy_eV_per_atom": 3.36, "band_gap_eV": 0.0, "states_at_fermi_level_per_eV_per_atom": 0.98, "unenhanced_sommerfeld_coefficient_mJ_per_K2_per_mol_of_atoms": 2.31, "density_g_per_cm3": 5.88, "volume_Å3_per_atom": 33.64, "magnetic_order": "none", "formation_energy_with_spin_orbit_eV_per_atom": -0.56, "band_gap_with_spin_orbit_eV": 0.0, "states_at_fermi_level_with_spin_orbit_per_eV_per_atom": 0.95, "dimensions_of_bonding": 3, "is_polar": true, "nearest_neighbours_Å": {"Pt–Ga": 2.51, "Ga–Ga": 2.56, "Ba–Pt": 3.35, "Ba–Ga": 3.39}, "neighbours": {"Ba1": "1 Pt at 3.35 Å, 6 Ga (2 at 3.52 and 4 at 3.62 Å) and 6 Ba at 4.11 Å", "Ba2": "2 Pt at 3.40 Å, 5 Ga at 3.60 Å and 6 Ba (2 at 3.98 and 4 at 4.27 Å)", "Ba3": "7 Ga (2 at 3.45, 4 at 3.59 and 1 at 3.64 Å) and 6 Ba (2 at 4.11 and 4 at 4.27 Å)", "Ba4": "3 Ga (2 at 3.39 and 1 at 3.43 Å), 4 Pt at 3.60 Å and 6 Ba (2 at 3.98 and 4 at 4.11 Å)", "Pt": "2 Ga at 2.51 Å (128° apart) and 7 Ba (1 at 3.35, 2 at 3.40 and 4 at 3.60 Å)", "Ga1 and Ga3": "2 Ga at 2.56 Å (123° apart) and 7 Ba at 3.43 to 3.62 Å", "Ga2": "2 Pt at 2.51 Å (128° apart) and 7 Ba (2 at 3.39, 4 at 3.60 and 1 at 3.64 Å)"}, "lowest_mixture_of_other_formulas": [{"formula": "Ba5Ga6", "space_group": "P6_3/mcm", "share_of_atoms": 0.625, "formation_energy_eV_per_atom": -0.515, "structure_is_from": "the Materials Project"}, {"formula": "Ba2Pt", "space_group": "R-3m", "share_of_atoms": 0.273, "formation_energy_eV_per_atom": -0.723, "structure_is_from": "Alexandria"}, {"formula": "BaPtGa", "space_group": "P2_13", "share_of_atoms": 0.102, "formation_energy_eV_per_atom": -0.92, "structure_is_from": "OQMD"}], "energy_above_that_mixture_meV_per_atom": 44}, "notes_on_the_results": {"notes": ["The relaxed crystal is itself among the listed phases, one from Alexandria.", "Weak moments appear on a coarse mesh of k-points, but not on the finest."]}, "run_times": {"relaxation_and_ground_state": ["The learned potential PET-MAD, first guess at the structure, which DFT may not use (8 atoms): 20 s on 4 vCPUs (AMD EPYC).", "r²SCAN single point, 5 runs (8 atoms): from 13 s (120 k-points, light settings) to 53 s (120 k-points, spin-polarised, light settings) on 4 vCPUs (AMD EPYC), summing to 2.7 min.", "r²SCAN single point, 2 runs (8 atoms, 336 k-points, spin-polarised): 47 to 59 s each on 16 vCPUs (AMD EPYC).", "r²SCAN relaxation (8 atoms, 128 k-points, spin-polarised, 6 steps): 34 s on 16 vCPUs (AMD EPYC).", "r²SCAN single point with band energies (8 atoms, 180 k-points, bands at 158 k-points): 17 s on 16 vCPUs (AMD EPYC).", "r²SCAN single point with density of states (8 atoms, 108 k-points, 864-point k-mesh for the density of states): 16 s on 16 vCPUs (Intel Xeon).", "r²SCAN+SOC single point with density of states (8 atoms, 108 k-points, 864-point k-mesh for the density of states): 70 s on 16 vCPUs (AMD EPYC).", "Together these used 77 vCPU-minutes."]}}